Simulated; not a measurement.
{"formula": "YMnGeO5", "space_group": "P-1", "property": "magnetic ordering temperature, exchange couplings and magnons", "method": {"name": "r²SCAN+U (U = 1.7 eV on Mn) fit to collinear orders' energies, with a classical Monte Carlo", "program": "The DFT code and UppASD 6.0.2", "known_error": "On oxides and fluorides with a U it was mostly too low, and came within a quarter of the measured ordering temperature for 7 of 9 in our first test but only 1 of 11 in a second, where it gave 0.1 to 2 times the measured one, and it was far too high for a ferromagnetic iodide."}, "notes": ["The couplings are from the energies of collinear orders, with the relaxed crystal held. 22 runs were made, in cells of up to 32 atoms. The k-meshes have 24 to 48 points.", "The magnons are from linear spin-wave theory without anisotropy.", "The Curie–Weiss temperature is much rougher than an ordering temperature, and can have the wrong sign where couplings compete.", "A coupling's neighbours are the number of such pairs that an atom of its first site has, on average.", "With the same couplings, quantum spins S would have mean-field and Curie–Weiss temperatures (S + 1)/S times as large as these classical ones.", "With a U the couplings and magnons may still be too strong. Classical spins order too low, which can hide that in the temperature.", "An element's sites are numbered as they come in the structure.", "The remaining notes are on the crystal's structure and ground state.", "In our tests on oxides, the gap in r²SCAN with a U missed measured ones by 0.5 eV on average, and was about as often too wide as too narrow.", "r²SCAN+U can choose the wrong magnetic order, or give one to a crystal that really has none."], "values": {"neel_temperature_K": 23, "mean_field_temperature_K": 45, "curie_weiss_temperature_K": 37, "model_keeps_the_order": true, "magnon_bandwidth_meV": 11, "fastest_magnon_speed_km_per_s": 0.89, "slowest_magnon_speed_km_per_s": 0.35, "mean_spins_with_what_they_induce_μB": {"Mn1": 4.0, "Mn2": 4.0}, "chief_couplings": [{"pair": "Mn1–Mn2", "distance_Å": 3.43, "neighbours": 2, "spins": "parallel", "J_meV": 4.85}, {"pair": "Mn1–Mn2", "distance_Å": 5.73, "neighbours": 2, "spins": "parallel", "J_meV": 0.3}, {"pair": "Mn1–Mn2", "distance_Å": 6.05, "neighbours": 2, "spins": "opposed", "J_meV": -0.13}, {"pair": "Mn1–Mn2", "distance_Å": 6.18, "neighbours": 2, "spins": "opposed", "J_meV": -0.06}, {"pair": "Mn1–Mn1", "distance_Å": 5.5, "neighbours": 2, "spins": "opposed", "J_meV": -0.5}, {"pair": "Mn1–Mn1", "distance_Å": 5.71, "neighbours": 2, "spins": "parallel", "J_meV": 0.32}, {"pair": "Mn1–Mn1", "distance_Å": 6.87, "neighbours": 2, "spins": "parallel", "J_meV": 0.08}, {"pair": "Mn2–Mn2", "distance_Å": 5.5, "neighbours": 2, "spins": "opposed", "J_meV": -0.28}, {"pair": "Mn2–Mn2", "distance_Å": 5.71, "neighbours": 2, "spins": "parallel", "J_meV": -0.07}, {"pair": "Mn2–Mn2", "distance_Å": 6.58, "neighbours": 2, "spins": "opposed", "J_meV": 0.06}]}, "structure": {"cell": {"a": 5.502, "b": 5.709, "c": 6.867, "alpha": 107.1, "beta": 98.29, "gamma": 108.1}, "sites": [["Y", "2i", 0.3531, 0.6999, 0.2247], ["Mn", "1a", 0, 0, 0], ["Mn", "1b", 0, 0, 0.5], ["Ge", "2i", 0.3068, 0.6609, 0.7383], ["O", "2i", 0.0368, 0.6534, 0.8512], ["O", "2i", 0.0867, 0.9225, 0.2401], ["O", "2i", 0.2892, 0.3457, 0.5925], ["O", "2i", 0.3269, 0.8603, 0.5877], ["O", "2i", 0.4271, 0.2507, 0.0419]], "relaxed_in": "r²SCAN+U (U = 1.7 eV on Mn)", "starting_structure": "a calculated one from the Open Quantum Materials Database"}, "ground_state": {"method": "r²SCAN+U", "program": "dft", "energy_above_hull_meV_per_atom": 18, "magnetic_order": "antiferromagnetic"}, "notes_on_the_results": {"notes": ["They are fitted to E = −Σ J e·e over pairs of unit vectors, so a positive J favours parallel spins. There are 12 couplings, out to 6.9 Å, which take in those of longer bonds. Of the couplings, 2 are too small to tell from none, and taken as none. The fit misses the energies by 0.02 meV per spin, where those energies span 11 meV per spin.", "All of one atom's couplings add up to: Mn1 +12.5, Mn2 +11.0 meV. In such a sum each counts as positive where it favours this order. In the model, parallel spins lie 1.1 meV per spin above this order, with the structure held.", "In the model this order is stable against every small turn, so no spiral, canting or other order lies lower."]}, "run_times": {"this_property": ["r²SCAN+U single point, 20 runs (32 atoms, 24 k-points, spin-polarised): 11 to 25 s each on 16 vCPUs (AMD EPYC), summing to 5.2 min.", "r²SCAN+U single point, 2 runs (16 atoms, 48 k-points, spin-polarised): 20 to 23 s each on 4 vCPUs (AMD EPYC).", "UppASD, classical Heisenberg Monte Carlo temperature scan with the model's ground state and spin waves (4 spins and 28 couplings per cell, supercells of some thousands of spins): 15 s on 16 vCPUs (Intel Xeon).", "Together these used 90 vCPU-minutes."]}}